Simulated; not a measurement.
{"formula": "In3AlAs4", "space_group": "P-43m", "property": "a dopant's or impurity's charge states, levels and formation energy", "of": {"defect": "O on As's site"}, "series": ["Guests on As's site in In3AlAs4 (P-43m)", "O on As's site in different crystals"], "results": {"r²SCAN+rVV10": {"method": {"name": "r²SCAN+rVV10 supercell at one k-point, searched from several starting structures in PBEsol, corrected for its size, and set against HSE06's band edges, with the energies of the states that are stable or nearly so from a larger supercell of 96 atoms at four k-points", "program": "VASP 6.6.1 for the supercells and the alignment of the band edges, and our DFT code for the host's permittivities, gap in HSE06 and competing phases, with our own scripts for the search, the relaxations and the size correction", "known_error": "As it's run here, 16 levels of single donors were 0.12 eV from measured ones on average, or 39% of their mean depth. It gave no value for 4 more, which may be the harder ones. The tests of the method as it's run here weren't blind: the calculation, and our rules for which values count, were refined after results on those cases had been seen, though nothing was fitted to them. With earlier builds and no larger supercell, a blind test missed our pass mark on 20 donors, whose depths were 0.15 eV from measured ones on average (75% of the mean depth). Formation energies were checked only for 8 interstitial 3d metals in Si, and were 0.43 eV (16%) from measured ones on average, and mostly too low.", "formation_energies": "They are VASP's, all raised by 0.11 eV, which is our DFT code's difference from it on single points at a charge of +1, each with its own elements. That is because VASP's PAW files here are lighter."}, "values": {"host_band_gap_in_HSE06_eV": 1.04, "stable_charges": [1, -1], "further_charges_may_be_stable": true, "transition_levels": [{"charges": "+1/-1", "above_valence_band_eV": 0.75, "below_conduction_band_eV": 0.28}], "formation_energy_with_fermi_level_at_valence_band_top_eV": {"+1": 2.8, "0": 3.61, "-1": 4.3, "-2": 6.18}, "formation_energy_with_fermi_level_in_mid_gap_eV": 3.32, "growth_for_these_energies": {"favours_the_defect": "most", "chemical_potentials_from_elements_at_0_K_eV": {"O": -5.29, "As": -0.72}, "in_equilibrium_with": ["the phases into which the crystal would decompose, in its place", "elemental In", "solid InAs from the Materials Project", "solid AlAs from the Materials Project", "solid Al₂O₃ from the Materials Project"]}}, "bader_charges": {"method": "Bader's partition of r²SCAN+rVV10's density in our DFT code, on VASP's structures and spins, in units of e. They are usually much smaller than formal charges.", "by_the_cell's_charge": {"+1": {"guest": -1.47, "atom_that_it_replaces": -1.15, "nearest_neighbours": [{"element": "In", "count": 3, "mean_charge": 0.97, "in_the_perfect_crystal": 0.84}, {"element": "Al", "count": 1, "mean_charge": 2.19, "in_the_perfect_crystal": 2.08}]}, "−1": {"guest": -1.52, "atom_that_it_replaces": -1.15, "nearest_neighbours": [{"element": "In", "count": 1, "mean_charge": 1.05, "in_the_perfect_crystal": 0.84}, {"element": "Al", "count": 1, "mean_charge": 2.23, "in_the_perfect_crystal": 2.08}]}}}, "second_code": {"method": "Our DFT code repeated the stable states in r²SCAN+rVV10 as single points on VASP's structures and spins, with its own PAW files and its own energies of the elements. It then searched each for a lower electronic state, with the spin free and the atoms held. The structures, the band edges, any change in a larger supercell and any hydrogen-like estimate are taken from the first calculation, so those aren't checked.", "levels_above_valence_band": {"(+1/−1)": {"VASP_eV": 0.75, "dft_eV": 0.75, "difference_as_percent_of_the_gap": 0.0}}, "formation_energy_from_the_elements_in_mid_gap": {"VASP_eV": -1.35, "dft_eV": -1.25, "difference_as_percent": 7.9}, "search_by_charge": {"+1": "It found no state more than 0.05 eV lower.", "−1": "It found no state more than 0.05 eV lower."}}, "g0w0": {"method": "Our DFT code ran G₀W₀ from r²SCAN, without spin–orbit coupling, on the host's own cell, with a k-mesh of 3×3×3, and on the defect's closed shells, with the supercell's 48 sites and one k-point. A closed shell's quasiparticle gives the level with the atoms held, and our own code corrects that for the cell's size, taking its charge as a point. VASP's energy of the relaxation that follows is added where an electron leaves, and subtracted where one arrives. A level that takes several electrons at once is the mean of its steps. These levels weren't converged in the cell's size or checked against measurements, and a d or f level can depend strongly on the functional from which G₀W₀ starts.", "host's_gap_eV": 1.07, "levels": {"(+1/−1)": {"r²SCAN+rVV10's_level_as_percent_of_HSE06's_gap": 73, "G₀W₀'s_level_above_its_valence_band_eV": 0.82, "as_percent_of_its_gap": 77, "steps": [{"from_charge": 1, "to_charge": 0, "G₀W₀'s_level_with_the_atoms_held_eV": 1.25, "r²SCAN+rVV10's_relaxation_energy_eV": 0.17, "change_in_a_larger_supercell_eV": -0.15}, {"from_charge": -1, "to_charge": 0, "G₀W₀'s_level_with_the_atoms_held_eV": 0.36, "r²SCAN+rVV10's_relaxation_energy_eV": 0.33, "change_in_a_larger_supercell_eV": 0.03}]}}}}, "HSE06": {"method": {"name": "HSE06 supercell at one k-point, with the atoms relaxed from where r²SCAN+rVV10 left them after a search in PBEsol, and corrected for its size, with r²SCAN+rVV10's changes of energy in a larger supercell of 96 atoms at four k-points", "program": "Our DFT code, after the semilocal runs in VASP 6.6.1, with our own scripts for the search, the relaxations and the size correction", "known_error": "As it's run here, 19 levels of single donors were 0.10 eV from measured ones on average, or 32% of their mean depth. It gave no value for 1 more, which may be the harder ones. The tests of the method as it's run here weren't blind: the calculation, and our rules for which values count, were refined after results on those cases had been seen, though nothing was fitted to them. With an earlier build of VASP, no larger supercell and the atoms held, a blind test missed our pass mark on 20 donors, whose depths were 0.13 eV from measured ones on average (59% of the mean depth)."}, "values": {"host_band_gap_eV": 1.04, "stable_charges": [1, -1], "further_charges_may_be_stable": true, "transition_levels": [{"charges": "+1/-1", "above_valence_band_eV": 0.79, "below_conduction_band_eV": 0.25}]}}, "DD-RSH-CAM": {"method": {"name": "DD-RSH-CAM supercell at one k-point, with the atoms relaxed from where r²SCAN+rVV10 left them after a search in PBEsol, and corrected for its size, with r²SCAN+rVV10's changes of energy in a larger supercell of 96 atoms at four k-points", "program": "Our DFT code, after the semilocal runs in VASP 6.6.1, with our own scripts for the search, the relaxations and the size correction", "known_error": "As it's run here, 20 levels of single donors were 0.15 eV from measured ones on average, or 50% of their mean depth, and mostly too deep. The tests of the method as it's run here weren't blind: the calculation, and our rules for which values count, were refined after results on those cases had been seen, though nothing was fitted to them. With an earlier build of VASP, no larger supercell and the atoms held, a blind test missed our pass mark on 17 donors, whose depths were 0.19 eV from measured ones on average (79% of the mean depth)."}, "values": {"host_band_gap_eV": 1.15, "stable_charges": [1, -1], "further_charges_may_be_stable": true, "transition_levels": [{"charges": "+1/-1", "above_valence_band_eV": 0.77, "below_conduction_band_eV": 0.39}]}}}, "formation_energy_from_the_elements_in_mid_gap": {"about": "The guest comes from its element at 0 K, and any atom that it replaces returns to its own, so no compound limits their chemical potentials. The Fermi level is in the middle of HSE06's gap, and each method has its own lowest charge there. The elements have r²SCAN's structures and magnetic orders in each method, but for weak moments and moves worth under 0.05 eV, and any change that r²SCAN found in a larger supercell is added in each. Unless it's noted otherwise, the r²SCAN and rev-vdW-DF2 values are VASP's, shifted by our DFT code's difference from it on single points in r²SCAN. The HSE06 value comes from the same code and supercells as its levels, with no dispersion forces. The rev-vdW-DF2 value comes from single points in VASP on r²SCAN's structures and spins, at each charge within 0.5 eV of the lowest in r²SCAN. HSE06's and rev-vdW-DF2's formation energies haven't been checked against measurements.", "r²SCAN+rVV10": {"program": "VASP, shifted towards our DFT code", "charge": 1, "energy_eV": -1.25}, "HSE06": {"program": "our DFT code", "charge": 1, "energy_eV": -0.95, "by_charge_with_fermi_level_at_valence_band_top_eV": {"+1": -1.47, "−1": 0.1}}, "rev-vdW-DF2": {"program": "VASP, shifted towards our DFT code", "charge": 1, "energy_eV": -1.74}, "agreement": {"on_the_sign": "they agree", "spread_eV": 0.79, "spread_as_percent_of_the_mean_size": 60}}, "explaining_quantities": {"about": "These are for the first supercell, and the charges that came out stable, except those whose energy is only an estimate. Each functional relaxes from the last one's structure, and stops once it's predicted to gain under 8 meV more (16 in r²SCAN, after its first step), so distances may be a few hundredths of an Å off its own minimum, or still the last one's. One k-point can split bonds that should be equal, by as much as 6% for a soft centre in a narrow gap, and so a splitting of that size doesn't show a real distortion. A guest's move off its site may be false too. Orbitals are Kohn–Sham ones at the supercell's one k-point, which misses the band edges, and count from that functional's own valence-band top with no correction for the cell's charge, so they aren't transition levels. The nearest atoms needn't all be bonded.", "host_band_edges_on_r²SCAN+rVV10's_structure_with_the_mean_potentials_aligned": {"r²SCAN+rVV10": {"valence_band_top_eV": 0.0, "conduction_band_bottom_eV": 0.74}, "HSE06": {"valence_band_top_eV": -0.17, "conduction_band_bottom_eV": 0.87}}, "host_static_permittivity_in_r²SCAN_principal_values": [13.6, 13.6, 13.6], "r²SCAN+rVV10": {"moments_and_shares": "within VASP's atomic spheres", "nearest_atoms_of_the_replaced_atom_Å": {"Al": [2.48], "In": [2.62, 2.62, 2.63]}, "by_charge": {"+1": {"no_atom_moved_in_this_functional": true, "nearest_atoms_Å": {"Al": [1.87], "In": [2.44, 2.45, 2.45]}, "guest_off_its_site_Å": 0.14, "largest_move_of_a_host_atom_Å": 0.47, "the_cell's_moment_μB": 0, "highest_filled_orbital": {"eV": -0.44, "percent_on_the_guest": 0}, "lowest_empty_orbital": {"eV": 1.0, "percent_on_the_guest": 8}}, "-1": {"nearest_atoms_Å": {"Al": [1.77], "In": [2.19, 2.44, 2.95]}, "guest_off_its_site_Å": 0.77, "largest_move_of_a_host_atom_Å": 0.77, "the_cell's_moment_μB": 0, "highest_filled_orbital": {"eV": 0.15, "percent_on_the_guest": 13}, "lowest_empty_orbital": {"eV": 1.74, "percent_on_the_guest": 5}}}}, "HSE06": {"moments_and_shares": "Hirshfeld's and Voronoi's, in our DFT code", "nearest_atoms_of_the_replaced_atom_Å": {"Al": [2.48], "In": [2.62, 2.62, 2.63]}, "by_charge": {"+1": {"nearest_atoms_Å": {"Al": [1.87], "In": [2.46, 2.47, 2.48]}, "guest_off_its_site_Å": 0.15, "largest_move_of_a_host_atom_Å": 0.46, "the_cell's_moment_μB": 0, "highest_filled_orbital": {"eV": -0.48, "percent_on_the_guest": 0}, "lowest_empty_orbital": {"eV": 1.39, "percent_on_the_guest": 12}}, "-1": {"nearest_atoms_Å": {"Al": [1.75], "In": [2.15, 2.51, 3.06]}, "guest_off_its_site_Å": 0.83, "largest_move_of_a_host_atom_Å": 0.77, "the_cell's_moment_μB": 0, "highest_filled_orbital": {"eV": 0.09, "percent_on_the_guest": 8}, "lowest_empty_orbital": {"eV": 2.11, "percent_on_the_guest": 4}}}}, "DD-RSH-CAM": {"moments_and_shares": "Hirshfeld's and Voronoi's, in our DFT code", "nearest_atoms_of_the_replaced_atom_Å": {"Al": [2.48], "In": [2.62, 2.62, 2.63]}, "by_charge": {"+1": {"nearest_atoms_Å": {"Al": [1.86], "In": [2.44, 2.45, 2.46]}, "guest_off_its_site_Å": 0.14, "largest_move_of_a_host_atom_Å": 0.48, "the_cell's_moment_μB": 0, "highest_filled_orbital": {"eV": -0.46, "percent_on_the_guest": 0}, "lowest_empty_orbital": {"eV": 1.41, "percent_on_the_guest": 11}}, "-1": {"nearest_atoms_Å": {"Al": [1.73], "In": [2.12, 2.46, 3.02]}, "guest_off_its_site_Å": 0.81, "largest_move_of_a_host_atom_Å": 0.77, "the_cell's_moment_μB": 0, "highest_filled_orbital": {"eV": 0.09, "percent_on_the_guest": 8}, "lowest_empty_orbital": {"eV": 2.18, "percent_on_the_guest": 4}}}}}, "structure": {"host": {"relaxed_in": "r²SCAN+rVV10", "relaxed_by": "our DFT code", "cell": {"a": 5.973}, "sites": [["In", "3c", 0, 0.5, 0.5], ["Al", "1a", 0, 0, 0], ["As", "4e", 0.2392, 0.2392, 0.2392]], "starting_structure": "an ordered model of a disordered alloy, made by putting other elements into a structure from the Materials Project or the Crystallography Open Database and relaxing it with the learned potential PET-OMat"}, "defect_in_r²SCAN+rVV10": {"supercell_vectors_Å": [[-5.973, -5.973, 5.973], [-5.973, 5.973, 5.973], [-5.973, 0.0, -11.945]], "the_16_nearest_atoms_from_the_guest_by_charge_Å": {"+1": [["Al", -1.09, -1.08, -1.07], ["In", -1.27, 1.47, 1.48], ["In", 1.5, 1.46, -1.27], ["In", 1.5, -1.27, 1.48], ["As", 0.06, -2.66, -2.68], ["As", -2.69, 0.05, -2.68], ["As", -2.69, -2.68, 0.07], ["As", 0.04, 3.09, -2.73], ["As", -2.74, 3.11, 0.04], ["As", 0.06, -2.73, 3.13], ["As", 3.14, -2.74, 0.03], ["As", -2.74, 0.04, 3.15], ["As", 3.14, 0.04, -2.78], ["As", 0.08, 3.09, 3.1], ["As", 3.12, 3.1, 0.08], ["As", 3.13, 0.07, 3.1]], "-1": [["Al", -0.8, -1.21, -1.01], ["In", -0.75, 1.33, 1.58], ["In", 2.12, 1.0, -0.66], ["In", 2.35, -1.04, 1.44], ["As", -2.21, -0.02, -2.65], ["As", -2.16, -2.87, 0.28], ["As", 0.66, -2.74, -2.47], ["As", -2.18, 3.07, 0.24], ["As", 0.78, 2.85, -2.36], ["As", -2.16, -0.04, 3.33], ["As", 0.85, -2.68, 3.13], ["In", -3.74, 1.51, -1.18], ["As", 0.77, 2.94, 3.17], ["In", -0.7, 1.55, -4.1], ["In", -3.76, -1.61, 1.95], ["As", 3.85, 0.0, -2.56]]}}}, "notes": {"on all the methods": ["Charges from +1 to −3 were calculated, in a supercell of 48 atoms whose images lie 10.3 Å apart. There, at one mean-value k-point, away from Γ, VASP relaxed 50 defect structures with PBEsol, and then, with r²SCAN+rVV10, the best at each charge that the defect held. A relaxation stops, often at its first step in the second functional, once it is predicted to gain under 4 meV more in the first or 8 meV in the second (16 after its first step), and that gain is counted. One that runs out of steps may have up to 50 meV left. The size correction (after Kumagai and Oba) uses a static permittivity of 13.6. Of the structures in PBEsol, 20 began from random distortions, at charges of +1, 0 and −1. Where PBEsol left other forms near the best there, the lowest few were relaxed in r²SCAN+rVV10 too. Last, nine in PBEsol began from the best structure of a nearby charge. That stage found no clearly lower state that is counted. Since the first supercell's size can decide between close structures, four more of them, at charges of +1 and −1, were relaxed in r²SCAN+rVV10 in a larger one too. No clearly lower state came of that.", "Only the nearest neighbours are listed, so longer bonds may be left out.", "Every value leaves out spin–orbit coupling, which in r²SCAN+rVV10 narrows the host's gap by 0.10 eV (14%).", "The host was relaxed with its symmetry kept. On a coarser k-mesh that both codes took, VASP's gap with the supercell's PAW files differs from our DFT code's in HSE06 by −0.013 eV (−1.3%), and in DD-RSH-CAM by −0.074 eV (−6.4%). The conduction-band bottom is set by our DFT code's gap, so depths below it from VASP's cells would change by as much against VASP's own.", "DD-RSH-CAM's share of exact exchange comes from the electronic permittivity in r²SCAN, and wasn't made self-consistent. Fitted to the screening in the random-phase approximation on r²SCAN's bands, its inverse range is 1.17 Å⁻¹.", "The search can still miss a lower structure. In 91 settled defects of a random sample, twelve further random starting structures at each charge that they held lowered the least energy at some Fermi level by over 0.1 eV in 11, in r²SCAN's first supercell. The median of those falls was 0.4 eV (17% of the gap), and the largest 1.9 eV. Counting unstable charges too, 27 of 424 states fell by over 0.1 eV. This record's values include no such further random structures.", "To scale any error here, 0.1 eV is 9.6% of this crystal's gap in HSE06. The tests and other runs of ours that the methods' notes cite mostly used earlier builds of the programs."], "on r²SCAN+rVV10": ["Aligned by the mean electrostatic potential, HSE06's valence-band top lies 0.17 eV below r²SCAN+rVV10's, and its conduction-band bottom 0.12 eV above r²SCAN+rVV10's, whose gap is 0.74 eV with the supercell's settings. Unless it is said below, a deep level stays put while those edges move, so its depth changes by that edge's shift.", "With r²SCAN+rVV10, VASP also relaxed the states that are stable or nearly so in a larger supercell, of 96 atoms whose images lie 14.6 Å apart, and corrected them likewise. That changed their energies by −0.01 eV at +1, −0.16 eV at 0 and −0.13 eV at −1. In that cell they and the perfect crystal were last relaxed with four k-points in place of one, which by itself changed their energies by up to 0.06 eV. The results include those changes, while the structures and the relaxation that follows a capture are the first cell's. Any other charge takes the change of the nearest one that was repeated. Counting from the valence-band top, the first cell alone gave (+1/−1) at 0.81 eV.", "The level (+1/−1) takes more than one electron at once, but there the charge 0 lies 0.06 eV higher, so near that a negative U isn't shown.", "At a charge of +1, it has 1 Al at 1.87 Å and 3 In at 2.45 Å, where As had 1 Al at 2.47 Å and 3 In at 2.63 Å. At a charge of −1, it has 1 Al at 1.77 Å and 2 In at 2.19 to 2.44 Å, where As had 1 Al at 2.47 Å and 3 In at 2.63 Å (of which 1 In is now 2.95 Å away), and lies 0.8 Å off the site, and one In atom has moved 0.8 Å towards the defect's site.", "These energies put the crystal 8 meV per atom above its competing phases of other formulas, which is within the functional's error, so it is taken as level with them, which narrows the chemical potentials' range or fixes them.", "At a charge of −1 the defect can capture a hole from the valence-band top, which frees 0.69 eV. The atoms then move, by 9.1 amu^½ Å in mass-weighted distance, and give 0.32 eV to phonons, so the emission peaks at 0.37 eV. Of that relaxation, 0.03 eV is the correction for the cell's size, mostly for the ions' polarisation beyond it. The motion and its forces are only those within the cell. By the forces that set off that motion, the phonons' mean energy is 20 meV. That makes the band 0.19 eV wide at half its height in the cold, and 0.31 eV at 300 K. The two states' parabolas cross 0.10 eV up, which is the classical barrier to capture without light. Any error in HSE06's gap passes into these energies. This capture is at the level (0/−1), 0.69 eV above the valence-band top and 0.34 eV below the conduction-band bottom. That isn't among the levels above, since the state at a charge of 0 misses being stable by 0.06 eV where it comes nearest. In that state, with one unpaired electron and 48% of the atoms' spin on three In and one O, it has 1 Al at 1.85 Å and 3 In at 2.38 to 2.42 Å, where As had 1 Al at 2.47 Å and 3 In at 2.63 Å, and lies 0.3 Å off the site. Stiff modes rule the phonons' mean energy, and far softer ones the atoms' motion, so that Huang–Rhys factor can't be trusted. In our tests of an earlier version of this method in GaN, emission peaks were 0.15 to 0.9 eV too low, or 4 to 26% of its gap.", "With the Fermi level at the valence-band top, the formation energy is 8.07 eV at a charge of −3. By these runs that charge is never stable, and in a larger cell the defect may not keep it.", "O₂ is taken as no richer than at 1000 K and 1 bar, and all else is at 0 K.", "The chemical potentials rest on energies at 0 K in r²SCAN+rVV10, by our DFT code, of the elements, the host and any competing phases, each relaxed within its symmetry and searched for lower magnetic states in small cells. Those phases were picked from lists of known and predicted crystals by earlier calculations and learned potentials' estimates, so one may have been missed. Unmeasured cells that seem to be only the host with a little of the guest weren't counted."], "on HSE06": ["Our DFT code then relaxed the perfect cell and five of the defect's structures in HSE06, on the same lattice but without dispersion forces. The perfect cell's atoms hardly moved. The valence-band top and the gap of 1.04 eV are HSE06's by our DFT code for the crystal's own cell, whose atoms were relaxed likewise, but on a k-mesh and with its symmetry kept. That hardly changed the gap.", "At each structure's end our DFT code searched for a lower electronic state, with the net spin free. The atoms were held in that search, so it can miss a state that is lower only once they have moved. For the states that count it found none more than 0.03 eV lower.", "With r²SCAN+rVV10, VASP also relaxed the states that are stable or nearly so in a larger supercell, of 96 atoms whose images lie 14.6 Å apart, and corrected them likewise. That changed their energies by −0.01 eV at +1, −0.16 eV at 0 and −0.13 eV at −1. In that cell they and the perfect crystal were last relaxed with four k-points in place of one, which by itself changed their energies by up to 0.06 eV. HSE06 wasn't run in that cell, and its energies at those charges are given the same changes. Any other charge takes the change of the nearest one that was repeated.", "As the Fermi level rises through the gap, the defect's charge goes from +1 to −1. (+1/−1) lies 0.79 eV above the valence-band top and 0.25 eV below the conduction-band bottom. It takes more than one electron at once, but there the charge 0 lies 0.09 eV higher, so near that a negative U isn't shown.", "Counting from the valence-band top, the study from r²SCAN+rVV10's energies, in the same gap, has (+1/−1) at 0.75 eV.", "At a charge of +1, it has 1 Al at 1.87 Å and 3 In at 2.47 Å, where As had 1 Al at 2.47 Å and 3 In at 2.63 Å. At a charge of −1, it has 1 Al at 1.75 Å and 2 In at 2.15 to 2.51 Å, where As had 1 Al at 2.47 Å and 3 In at 2.63 Å (of which 1 In is now 3.06 Å away), and lies 0.8 Å off the site, and one In atom has moved 0.8 Å towards the defect's site.", "The defect's own relaxation in HSE06 gained 0.02 eV at +1, 0.01 eV at 0, 0.04 eV at −1, 0.01 eV at −2 and 0.01 eV at −3.", "The following capture's numbers are only for information, and aren't settled, since one of its two states isn't counted as stable. At a charge of −1 the defect can capture a hole from the valence-band top, which frees 0.69 eV. The atoms then move, by 9.6 amu^½ Å in mass-weighted distance, and give 0.41 eV to phonons, so the emission peaks at 0.29 eV. Of that relaxation, 0.03 eV is the correction for the cell's size, mostly for the ions' polarisation beyond it. The motion and its forces are only those within the cell. By the forces that set off that motion, the phonons' mean energy is 21 meV, and so the Huang–Rhys factor is 19. That makes the band 0.22 eV wide at half its height in the cold, and 0.35 eV at 300 K. The two states' parabolas cross 0.05 eV up, which is the classical barrier to capture without light. Any error in HSE06's gap passes into these energies. This capture is at the level (0/−1), 0.69 eV above the valence-band top and 0.34 eV below the conduction-band bottom. That isn't among the levels above, since the state at a charge of 0 misses being stable by 0.09 eV where it comes nearest. In that state, with one unpaired electron and 47% of the atoms' spin on three In and one O, it has 1 Al at 1.84 Å and 3 In at 2.39 to 2.44 Å, where As had 1 Al at 2.47 Å and 3 In at 2.63 Å, and lies 0.3 Å off the site."], "on DD-RSH-CAM": ["Our DFT code then relaxed the perfect cell and five of the defect's structures in DD-RSH-CAM, on the same lattice but without dispersion forces. The perfect cell's atoms hardly moved. The valence-band top and the gap of 1.15 eV are DD-RSH-CAM's by our DFT code for the crystal's own cell, whose atoms were relaxed likewise, but on a k-mesh and with its symmetry kept. That hardly changed the gap. DD-RSH-CAM's share of exact exchange falls from 100% at short range to 9% at long range, which is the inverse of the crystal's electronic permittivity, and is half way between at 0.4 Å.", "At each structure's end our DFT code searched for a lower electronic state, with the net spin free. The atoms were held in that search, so it can miss a state that is lower only once they have moved. For the states that count it found none more than 0.03 eV lower.", "With r²SCAN+rVV10, VASP also relaxed the states that are stable or nearly so in a larger supercell, of 96 atoms whose images lie 14.6 Å apart, and corrected them likewise. That changed their energies by −0.01 eV at +1, −0.16 eV at 0 and −0.13 eV at −1. In that cell they and the perfect crystal were last relaxed with four k-points in place of one, which by itself changed their energies by up to 0.06 eV. DD-RSH-CAM wasn't run in that cell, and its energies at those charges are given the same changes. Any other charge takes the change of the nearest one that was repeated.", "As the Fermi level rises through the gap, the defect's charge goes from +1 to −1. (+1/−1) lies 0.77 eV above the valence-band top and 0.39 eV below the conduction-band bottom. It takes more than one electron at once, but there the charge 0 lies 0.07 eV higher, so near that a negative U isn't shown.", "Counting from the valence-band top, the study from r²SCAN+rVV10's energies, in HSE06's gap of 1.0 eV, has (+1/−1) at 0.75 eV. That puts (+1/−1) 0.29 eV below HSE06's conduction-band bottom.", "At a charge of +1, it has 1 Al at 1.86 Å and 3 In at 2.45 Å, where As had 1 Al at 2.47 Å and 3 In at 2.63 Å. At a charge of −1, it has 1 Al at 1.73 Å and 2 In at 2.12 to 2.46 Å, where As had 1 Al at 2.47 Å and 3 In at 2.63 Å (of which 1 In is now 3.02 Å away), and lies 0.8 Å off the site, and one In atom has moved 0.8 Å towards the defect's site.", "The defect's own relaxation in DD-RSH-CAM gained 0.01 eV at +1, 0.02 eV at 0, 0.05 eV at −1, 0.03 eV at −2 and 0.02 eV at −3.", "The following capture's numbers are only for information, and aren't settled, since one of its two states isn't counted as stable. At a charge of −1 the defect can capture a hole from the valence-band top, which frees 0.70 eV. The atoms then move, by 9.2 amu^½ Å in mass-weighted distance, and give 0.37 eV to phonons, so the emission peaks at 0.33 eV. Of that relaxation, 0.03 eV is the correction for the cell's size, mostly for the ions' polarisation beyond it. The motion and its forces are only those within the cell. By the forces that set off that motion, the phonons' mean energy is 22 meV, and so the Huang–Rhys factor is 17. That makes the band 0.21 eV wide at half its height in the cold, and 0.33 eV at 300 K. The two states' parabolas cross 0.08 eV up, which is the classical barrier to capture without light. Any error in DD-RSH-CAM's gap passes into these energies. This capture is at the level (0/−1), 0.70 eV above the valence-band top and 0.46 eV below the conduction-band bottom. That isn't among the levels above, since the state at a charge of 0 misses being stable by 0.07 eV where it comes nearest. In that state, with one unpaired electron and 47% of the atoms' spin on three In and one O, it has 1 Al at 1.84 Å and 3 In at 2.38 to 2.42 Å, where As had 1 Al at 2.47 Å and 3 In at 2.63 Å, and lies 0.3 Å off the site."]}, "run_times": ["HSE06 single point, with a search for lower states, in our DFT code, 2 runs (48 atoms): 312 to 1,078 s each on 8 vCPUs (AMD EPYC, Intel Xeon).", "HSE06 relaxation, with a search for lower states, in our DFT code, 6 runs (48 atoms): 183 to 1,288 s each on 8 vCPUs (AMD EPYC, Intel Xeon).", "HSE06 band edges of the host in our DFT code, 2 runs (8 atoms): 13 to 16 s each on 16 vCPUs (AMD EPYC).", "HSE06 relaxation of the host's own cell in our DFT code (8 atoms): 22 s on 8 vCPUs (Intel Xeon).", "DD-RSH-CAM single point, with a search for lower states, in our DFT code, 2 runs (48 atoms): 661 to 1,463 s each on 8 vCPUs (Intel Xeon).", "DD-RSH-CAM relaxation, with a search for lower states, in our DFT code, 6 runs (48 atoms): 168 to 3,376 s each on 8 vCPUs (AMD EPYC, Intel Xeon).", "DD-RSH-CAM band edges of the host in our DFT code, 2 runs (8 atoms): 19 to 22 s each on 16 vCPUs (AMD EPYC).", "DD-RSH-CAM relaxation of the host's own cell in our DFT code (8 atoms): 57 s on 8 vCPUs (Intel Xeon).", "HSE06 single point of a reference in our DFT code, 2 runs (2 atoms): 10 to 57 s each on 8 vCPUs (AMD EPYC).", "r²SCAN+rVV10 single point, with a search for lower states, in our DFT code, 3 runs (48 atoms): 61 to 102 s each on 8 vCPUs (AMD EPYC, Intel Xeon).", "r²SCAN+rVV10 single point of a reference in our DFT code, 2 runs (2 atoms): 8 to 19 s each on 8 vCPUs (AMD EPYC).", "G₀W₀ of the host in our DFT code (8 atoms): 48 s on 16 vCPUs (Intel Xeon).", "G₀W₀ of a doped supercell in our DFT code, 2 runs (48 atoms): 159 to 190 s each on 16 vCPUs (AMD EPYC)."]}